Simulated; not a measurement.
{"subject": "AlAs with Ge on 1.56% of the Al sites (3.4×10²⁰ cm⁻³)", "series": ["Dopants on 1.56% of the Al sites of AlAs (3.4×10²⁰ cm⁻³)", "Ge on Al in AlAs"], "host": {"name": "AlAs", "space_group": "F-43m", "conventional_vectors_ang": {"a": [5.679, 0.0, 0.0], "b": [0.0, 0.0, 5.679], "c": [0.0, -5.679, 0.0]}, "about": "Its lattice was relaxed beforehand in our DFT code, with r²SCAN.", "conduction_edge_at": "X", "valence_edge_at": "Γ"}, "cell": {"about": "One neutral dopant in a periodic cell with the undoped lattice, so the dopants form an ordered array, all of them substitutional, with no pairs, clusters or compensating defects. It doesn't show whether so much can be dissolved, or how much of it would be active in a real sample. In particular, one neutral dopant can't form a negative DX centre by taking another's electron.", "formula": "Al63As64Ge", "nearest_dopants_apart_ang": 16.1, "vectors_ang": [[0.0, 11.357, 11.357], [11.357, 0.0, 11.357], [11.357, 11.357, 0.0]]}, "structure": {"method": "r²SCAN in VASP 6.6.1 (our patched build), on a k-mesh of 3×3×3, through Γ, with our own optimiser. PBEsol first relaxed 6 starts with no symmetry in a cell of 64 atoms: the dopant on its site, with its neighbours moved out or in, with a bond broken in either of two ways, and shaken. r²SCAN then relaxed the lowest few there, each with the symmetry that it nearly had, and the best once more with no symmetry and a bond stretched. The lowest, and up to three others that might be lower at this concentration, were then relaxed in this cell. A form with less symmetry is taken only if it's lower by about 0.03 eV. In r²SCAN, a dopant whose valence differs from the replaced atom's began with a moment, and unless one is given lost it, or was lower without it. A hybrid's own relaxation, which wasn't run, might trap a carrier that this leaves free.", "site": "Al site, beside 4 As", "point_group": "-43m", "keeps_the_site's_symmetry": true, "dopant's_move_ang": 0.0, "bonds_ang": ["As 2.531", "As 2.531", "As 2.531", "As 2.531"], "moment_bohr_magnetons": 0.63, "the_replaced_atom's_bonds_ang": ["As 2.459", "As 2.459", "As 2.459", "As 2.459"], "atoms_near_the_dopant_ang": ["Ge 0.000 0.000 0.000", "As 1.461 -1.461 -1.461", "As 1.461 1.461 1.461", "As -1.461 -1.461 1.461", "As -1.461 1.461 -1.461", "Al 2.852 2.852 -0.005", "Al -2.852 -2.852 -0.005", "Al 2.852 -0.005 2.852", "Al 0.005 -2.852 2.852", "Al -2.852 -0.005 -2.852", "Al 0.005 2.852 -2.851", "Al -0.005 2.852 2.852", "Al -2.852 0.005 2.852", "Al -2.851 2.852 0.005", "Al -0.005 -2.852 -2.852", "Al 2.852 0.005 -2.851", "Al 2.852 -2.851 0.005"]}, "lattice_strain": {"method": "r²SCAN in VASP 6.6.1 (our patched build): the doped cell's stress, less the undoped cell's and corrected for the plane waves' cutoff and the forces left on its atoms, over the host's stiffness. This is the strain that would free the cell, to first order, averaged over the dopant's orientations. It includes the free carriers' own effect. The bands below are at the undoped lattice, and the gap's further change is the undoped host's under this strain, in r²SCAN.", "known_error": "Against measured lattices, for 17 dopants in Si, Ge, diamond, GaAs, GaSb and two oxides, the median error in the strain over the dopants' density was 0.25 Å³, or 9%, with every sign right, which passed our check. In those oxides, Nb's in SrTiO₃ was 1% too large, and Sn's in In₂O₃ 37% too small. It has no layered host.", "mean_linear_strain_percent": 0.054, "linear_strain_over_the_dopants'_density_ang3": 1.58, "gap's_further_change_eV": 0.002}, "bands": {"method": "Each method is a self-consistent run in VASP 6.6.1 (our patched build) on the structure above, with a Gaussian smearing of 0.08 eV and no spin–orbit coupling. Our own script unfolds its orbitals by projecting them on the host's Bloch states. A doped cell's band edge is where most of the weight of the host's edge state has gone, so the dopant's own states may lie in the gap beyond it. Where the dopant splits degenerate states, an edge or valley is the mean of those that fold onto one k-point of the cell. Changes are from the same cell with no dopant, and an edge's own shift is against the mean potential at the cores of the host's atoms beyond the dopant's neighbours. A share on an atom is that of the weight within all the atoms' spheres. Carriers count as free where over half of their orbital (or 35%, if that gives a whole number of them) lies on the host's few states nearest the edge, or nearly all on its nearest dozen, and the edge itself holds some. Two filled orbitals that share one such state evenly count as one. The plane waves reach 430 eV, with the PAW files Al_GW, As_GW and Ge_d_GW. Levels are from the doped cell's valence edge, and their ranges are over the k-points that were run. The dopant's own are the states with over a quarter of their weight on it, within the energies that were looked at.", "known_error": "Which of a dopant's carriers are bound, and its own levels, weren't checked against measurements, and one dopant in a cell can't be a mixture of charge states. Mo on 6.25% of In₂O₃'s In sites has no free electrons here in HSE06, though measured Mo-doped films have 2 to 5×10²⁰ cm⁻³. In our tests on F in ZnO and Al in Si, a cutoff of 620 eV with finer grids moved the meta-GGAs' change of gap, Fermi level and mass by at most 1%. For Al in 54 atoms of Si, a finer k-mesh moved HSE06's by 3%, 1% and under 1%. The array's shape matters. For 147 dopants in two shapes of cell, scaled to one concentration, r²SCAN's change of gap differed by a median of 0.012 eV (28% of it), and for one in ten by over 0.04 eV, or more than its own size.", "r²SCAN, a meta-GGA": {"k_mesh": "3×3×3, through Γ", "spin": "It was started with a moment, and the array's moments are all parallel. An edge's level is the two spins' mean.", "outcome": "It gives no free carriers to the host's bands. The Fermi level lies in a partly filled band of the dopant's own making.", "moment_bohr_magnetons": {"cell": 0.63, "in_the_dopant's_sphere": 0.1, "in_its_neighbours'": 0.16}, "undoped_gap_eV": 1.808, "gap_change_eV": -0.004, "conduction_edge": {"shift_eV": -0.012, "weight_kept_percent": 100, "on_the_dopant_percent": 2.2, "minority_spin_over_majority_eV": 0.006}, "valence_edge": {"shift_eV": -0.009, "weight_kept_percent": 100, "on_the_dopant_percent": 0.3, "minority_spin_over_majority_eV": 0.004}, "conduction_band_at_the_level_that_one_electron_for_each_dopant_would_reach": {"slope_over_the_undoped_band's": 0.99, "at_each_pair_of_k_points": [1.0, 0.98], "with_only_the_seven_nearest_put_down_to_the_array": 0.99, "with_the_array's_own_slowing": 0.96, "weight_kept_percent": 87, "on_the_dopant_percent": 6.7, "mostly_in_its_shell": "s", "on_the_replaced_atom_when_undoped_percent": 0.9}, "impurity_bands_in_the_gap": [{"spin": "majority", "mean_eV": 1.67, "range_eV": [1.39, 1.75], "filled_percent": 79, "on_the_dopant_percent": 30, "on_its_neighbours_percent": 43, "can_hold_electrons": 1}], "dopant's_own_levels": [{"shell": "s", "lies": "in the gap", "spin": "majority", "mean_eV": 1.67, "range_eV": [1.39, 1.75], "filled_percent": 79, "on_the_dopant_percent": 30}, {"shell": "s", "lies": "in the conduction band", "spin": "minority", "mean_eV": 1.86, "range_eV": [1.58, 1.94], "filled_percent": 17, "on_the_dopant_percent": 29}], "energies_looked_at_eV": [-0.9, 3.7]}, "TASK, a meta-GGA made for band gaps": {"k_mesh": "3×3×3, through Γ", "spin": "It was started with a moment, and the array's moments are all parallel. An edge's level is the two spins' mean.", "outcome": "It gives no free carriers.", "moment_bohr_magnetons": {"cell": 0.96, "in_the_dopant's_sphere": 0.2, "in_its_neighbours'": 0.26}, "undoped_gap_eV": 2.451, "gap_change_eV": -0.006, "conduction_edge": {"shift_eV": -0.013, "weight_kept_percent": 99, "on_the_dopant_percent": 2.4, "minority_spin_over_majority_eV": 0.017}, "valence_edge": {"shift_eV": -0.006, "weight_kept_percent": 100, "on_the_dopant_percent": 0.4, "minority_spin_over_majority_eV": 0.009}, "gap_between_the_cell's_filled_and_empty_bands_at_the_k_points_run_eV": 0.086, "conduction_band_at_the_level_that_one_electron_for_each_dopant_would_reach": {"slope_over_the_undoped_band's": 0.99, "at_each_pair_of_k_points": [1.0, 0.99], "with_only_the_seven_nearest_put_down_to_the_array": 0.99, "with_the_array's_own_slowing": 0.98, "weight_kept_percent": 95, "on_the_dopant_percent": 4.3, "mostly_in_its_shell": "p", "on_the_replaced_atom_when_undoped_percent": 0.9}, "impurity_bands_in_the_gap": [{"spin": "majority", "mean_eV": 1.99, "range_eV": [1.74, 2.06], "filled_percent": 98, "on_the_dopant_percent": 31, "on_its_neighbours_percent": 47, "can_hold_electrons": 1}, {"spin": "minority", "mean_eV": 2.39, "range_eV": [2.15, 2.46], "filled_percent": 2, "on_the_dopant_percent": 32, "on_its_neighbours_percent": 44, "can_hold_electrons": 1}], "dopant's_own_levels": [{"shell": "s", "lies": "in the gap", "spin": "majority", "mean_eV": 1.99, "range_eV": [1.74, 2.06], "filled_percent": 98, "on_the_dopant_percent": 31}, {"shell": "s", "lies": "in the gap", "spin": "minority", "mean_eV": 2.39, "range_eV": [2.15, 2.46], "filled_percent": 2, "on_the_dopant_percent": 32}], "energies_looked_at_eV": [-1.0, 4.6], "notes": ["The cell's own gap is narrower than that between these edges, since other states lie between them."]}, "LAK, a meta-GGA made for gaps and bonding": {"k_mesh": "3×3×3, through Γ", "spin": "It was started with a moment, and the array's moments are all parallel. An edge's level is the two spins' mean.", "outcome": "It gives no free carriers.", "moment_bohr_magnetons": {"cell": 0.96, "in_the_dopant's_sphere": 0.17, "in_its_neighbours'": 0.25}, "undoped_gap_eV": 2.168, "gap_change_eV": -0.006, "conduction_edge": {"shift_eV": -0.013, "weight_kept_percent": 99, "on_the_dopant_percent": 2.2, "minority_spin_over_majority_eV": 0.012}, "valence_edge": {"shift_eV": -0.007, "weight_kept_percent": 100, "on_the_dopant_percent": 0.4, "minority_spin_over_majority_eV": 0.007}, "gap_between_the_cell's_filled_and_empty_bands_at_the_k_points_run_eV": 0.095, "impurity_bands_in_the_gap": [{"spin": "majority", "mean_eV": 1.85, "range_eV": [1.58, 1.92], "filled_percent": 98, "on_the_dopant_percent": 30, "on_its_neighbours_percent": 45, "can_hold_electrons": 1}], "dopant's_own_levels": [{"shell": "s", "lies": "in the gap", "spin": "majority", "mean_eV": 1.85, "range_eV": [1.58, 1.92], "filled_percent": 98, "on_the_dopant_percent": 30}], "energies_looked_at_eV": [-0.9, 4.0], "notes": ["The cell's own gap is narrower than that between these edges, since other states lie between them."]}, "no_result": {"HSE06": "It wasn't run in this cell."}, "agreement": "The methods agree on the number of free carriers. At the undoped lattice the gap changes by no more than 0.01 eV in r²SCAN, TASK and LAK."}, "run_times": ["PBEsol relaxation of a doped cell in VASP, 6 runs (64 atoms): 260 to 420 s each on 8 vCPUs (AMD EPYC, Intel Xeon).", "r²SCAN relaxation of a doped cell in VASP, 3 runs (64 to 128 atoms): 519 to 1,629 s each on 32 vCPUs (AMD EPYC, Intel Xeon).", "r²SCAN bands of the doped cell in VASP (128 atoms): 2,715 s on 32 vCPUs (AMD EPYC).", "r²SCAN bands of the undoped cell in VASP (128 atoms): 1,449 s on 32 vCPUs (AMD EPYC).", "TASK bands of the doped cell in VASP (128 atoms): 2,088 s on 32 vCPUs (AMD EPYC).", "TASK bands of the undoped cell in VASP (128 atoms): 1,526 s on 32 vCPUs (AMD EPYC).", "LAK bands of the doped cell in VASP (128 atoms): 2,060 s on 32 vCPUs (AMD EPYC).", "LAK bands of the undoped cell in VASP (128 atoms): 1,664 s on 32 vCPUs (AMD EPYC).", "r²SCAN stress of the doped cell in VASP (128 atoms): 4,468 s on 32 vCPUs (AMD EPYC).", "r²SCAN stress of the undoped cell in VASP (128 atoms): 1,325 s on 32 vCPUs (Intel Xeon)."]}